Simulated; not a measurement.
{"formula": "Sr2PdSi2", "space_group": "C2/m", "property": "optical response and colour of a metal", "method": {"name": "r²SCAN", "program": "dft", "known_error": "In our tests on 21 metals, its reflectance near 633 nm missed the measured one by 4 percentage points in the median, but by 19 to 28 in copper, TiN and AuAl₂, and in an earlier test by 38 in VN."}, "notes": ["The spectrum is that of independent particles, without local fields or spin–orbit coupling. The free electrons' damping isn't calculated, but taken as 0.1 eV. The transitions between bands are smeared by 0.1 eV, and their lifetimes, which would smooth peaks and dips, are left out.", "A reflectance is a flat surface's at normal incidence, and the colour is that of its mirror reflection in daylight. They and ε are means over polarisations. The film is free-standing and has that mean ε, and the sunlight is AM1.5G. The sphere is far smaller than the wavelength, and a value for a range is a mean over photon energy.", "The lowest plasmon is taken as the first energy at which ε₁ rises through zero with an ε₂ under 2, or under 5 if that zero is sharp. The strongest peak of energy loss can lie far higher. Over 8 eV ε₁ often grazes zero, so the plasmon can be many eV wide, and another zero could have counted. Its energy hasn't been tested against measurement."], "structure": {"cell": {"a": 11.488, "b": 4.397, "c": 10.986, "beta": 115.34}, "sites": [["Sr", "4i", 0.1055, 0, 0.3981], ["Sr", "4i", 0.2845, 0, 0.8484], ["Pd", "4i", 0.4428, 0, 0.1816], ["Si", "4i", 0.0378, 0, 0.9177], ["Si", "4i", 0.4059, 0, 0.3927]], "relaxed_in": "r²SCAN", "starting_structure": "a calculated one from the Alexandria database"}, "values": {"unscreened_plasma_energy_of_free_electrons_eV": 2.67, "least_unscreened_plasma_energy_over_polarisations_eV": 1.05, "polarisation_of_plasmon_and_onset": "in the direction in which the crystal conducts best", "lowest_plasmon_eV": 12.54, "interband_onset_eV": null, "reflectance_percent": {"450 nm": 39, "550 nm": 44, "633 nm": 44, "650 nm": 45}, "permittivity_at_633_nm": {"ε1": 1.5, "ε2": 11}, "interband_ε2": {"0.5 eV": 55, "0.75 eV": 15, "1 eV": 14, "1.25 eV": 13, "1.5 eV": 14, "2 eV": 11, "3 eV": 8.3, "5 eV": 5.8}, "colour_CIELAB": {"L*": 72, "a*": -2, "b*": 5, "C*": 6}, "sunlight_absorbed_by_an_opaque_piece_percent": 51, "daylight_through_a_10_nm_film_percent": 39, "width_of_hyperbolic_range_eV": 0.38, "absorption_of_a_small_sphere_in_water_um2_per_um3": {"400 to 700 nm": 23, "700 to 1350 nm": 7.9}, "mean_interband_ε2_from_800_to_2500_nm": 18}, "ground_state": {"method": "r²SCAN", "program": "dft", "energy_above_hull_meV_per_atom": 66, "magnetic_order": "none"}, "notes_on_the_results": {"notes": ["The free electrons' plasma energy is 2.67 eV (3.3 along b, 3.1 along c and 1.1 perpendicular to the bc plane). The plasmon is given for light polarised in the direction in which the crystal conducts best. That polarisation's ε₁ first rises through zero at 1.64 eV, but with an ε₂ of 12 that is too damped to count as a plasmon. The lowest zero that is sharp, or has little loss, is the plasmon at 12.54 eV.", "For light polarised in the direction in which the crystal conducts best, the ε₂ of the transitions between bands is already over 1 at 0.3 eV, the lowest energy that is looked at, so no onset is given. A clear window, in which it stays under 1 just above the plasmon, is looked for only where the plasmon lies under 5 eV.", "At 633 nm, by axis, ε is −2.1 + 11i along b, −1.1 + 11i at 14° from c and 7.5 + 11i at 40° from a. Depending on the polarisation, the reflectance runs from 38 to 49%, a contrast of 11 points.", "The absorption of a small sphere of it in water has no strong, clear peak between 0.5 and 5 eV, but rises to 67 μm² per μm³ by 5 eV. The sphere's plasmon needs ε₁ near −3.5 and a small ε₂.", "From 0.59 eV to 0.97 eV the crystal is hyperbolic: ε₁ is negative for one polarisation and positive for another, and in both larger in size than ε₂. The loss matters least at 0.76 eV, where ε is −42 + 24i along c and 13 + 4.0i perpendicular to the bc plane. Its lower end is set by the negative ε₁, and just beyond it ε is −76 + 78i at 3° from c. Its upper end is set by the negative ε₁, and just beyond it ε is −16 + 17i along c."]}, "run_times": {"this_property": ["r²SCAN single point with independent-particle optics (10 atoms, 240 k-points, 120-point k-mesh for the optics, 148 bands, k·p interpolation between the k-points): 38 s on 16 vCPUs (AMD EPYC)."]}}